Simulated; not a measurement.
{"fragment": "CCOH", "formula": "C2HO", "face": "Ru(0001)", "about": "Part of a network of reactions for the thermal atomic layer deposition of Ru on itself. The slab was cut from the crystal at rev-vdW-DF2's lattice (a = 2.711, c = 4.276 Å), and is 6.4 Å thick, with its lowest 50% of atoms held. In rev-vdW-DF2's tests of this slab with Cl, CO and an adatom, a finer k-mesh than the energies' moved an energy of adsorption by up to 0.01 eV (0.5%), a wider cell (where the site was the same) by 0.01 eV (0.6%), and more held layers by 0.07 eV (3.3%), where the percentages are of those energies' mean size.", "method": "Plane-wave PAW DFT. rev-vdW-DF2 made the structures and vibrations, from starts that learned potentials proposed, and r²SCAN+rVV10, optB88-vdW and RPBE are single points on those structures. optB88-vdW is close kin to rev-vdW-DF2, so their agreement shows little, and RPBE has no dispersion, so it binds large fragments too weakly. A star marks what is adsorbed. Each fragment is alone in its cell on a clean face, where a film that grows is crowded and rough. Energies are electronic, with no zero-point energy unless they say so. The slab is Ru64, with its lowest 32 atoms held, in a cell of 1.02 nm² by 22.5 Å, with a dipole correction. Its k-mesh is 2×2 shifted for structures and 3×3 shifted for energies, which are extrapolated from a Gaussian smearing of 0.2 eV. Each energy had a search for lower electronic states. rev-vdW-DF2's also tested for a magnet, and the other methods have spin only where it found one. Free molecules and solids were relaxed in rev-vdW-DF2 too, in cells and meshes of their own, and each method has one cutoff for them and the slab. Atoms count as bonded within 1.22 times the sum of their covalent radii plus 0.1 Å, and hollows of different stacking aren't told apart. Wavenumbers are with the slab held still, so by the reduced mass the stretch of a bond to one of its atoms is too low, by up to about half where that atom is much the lighter.", "search": "The learned potential PET-MAD relaxed 48 starts, which were made by docking it at random sites. It then tried 32 changes to the lowest. Another learned potential relaxed 96 more starts. DFT relaxed 3 of the proposed structures.", "known_errors": ["Against 9 binding energies of H, O and small molecules on Ru, Rh and Ir, derived from measurements, the mean absolute error was 0.33 eV (29% of the mean size) in rev-vdW-DF2, 0.49 (43%) in r²SCAN+rVV10, 0.33 (29%) in optB88-vdW and 0.29 (25%) in RPBE. In rev-vdW-DF2, all of them were too strong. RPBE's error is mostly that of NH₃ and two alkanes, which it binds too weakly or not at all. In rev-vdW-DF2, 7 differences between them of over 0.2 eV (0.61 on average) were 25% off, and 100% had the right sign. So rev-vdW-DF2 missed our pass mark (0.2 eV and 25%, with differences under 50% off and 85% right in sign). Trends between faces are barely tested. No measured case had a halogen, a precursor or a large ligand, or was on Mo or a compound.", "A random 75 early fragments were searched again, about three times as hard and from another seed. In rev-vdW-DF2 that found a state over 0.1 eV lower (3% of a mean formation energy) in 6 of them, by at most 0.8 eV. The larger ones among them had had about 50 to 65 starts on PET-MAD, where later ones have 112."], "formation_energy_eV": {"reaction": "2 CH4(g) + H2O(g) → CCOH* + 4.5 H2(g)", "rev-vdW-DF2": 2.47, "r²SCAN+rVV10": 2.69, "optB88-vdW": 2.58, "RPBE": 3.42, "range": "0.95 eV, 34% of their mean size (0.22 eV without RPBE)", "signs": "agree"}, "in_rev-vdW-DF2": {"bonded": "C to 3 Ru (×2)", "bonds_to_the_slab_Å": {"C1–Ru(s)": [2.0, 2.04, 2.05], "C2–Ru(s)": [2.21, 2.25, 2.26]}, "own_bonds_Å": {"C1–C2": 1.43, "C2–O3": 1.35, "O3–H4": 0.98}, "bader_charge_e": -0.73, "bader_charges_e": {"C1": -0.53, "C2": 0.29, "O3": -1.05, "H4": 0.57}, "work_function_eV": {"clean": 5.3, "with_it": 5.2}, "d_band_centre_of_the_bonded_atoms_when_clean_eV": -1.46, "largest_move_of_a_slab_atom_Å": 0.15, "wavenumbers_cm-1": "103 170 301 339 383 416 480 630 960 1187 1300 3605", "poses_and_their_eV_above_it_on_the_structures_mesh": [["C to 3 Ru (×2)", 0.0], ["C to 3 Ru; C to 1 Ru", 0.09], ["C to 3 Ru (×2)", 0.36]], "structure_Å": "C1 0.00 0.00 1.21; C2 -0.01 -1.37 1.62; O3 -0.01 -1.72 2.93; H4 -0.01 -2.69 2.99; Ru(s) -1.49 -0.77 0.03; Ru(s) 0.00 1.67 0.11; Ru(s) 1.48 -0.77 0.03; Ru(s) 0.00 -2.97 0.09"}, "run_times": ["a search for a fragment's poses with the learned potential PET-MAD (68 atoms): 174 s on 16 vCPUs (AMD EPYC).", "relaxations with a learned potential, and not DFT (68 atoms): 17 s on one shared H100.", "rev-vdW-DF2 relaxation of a slab, 4 runs (64 to 68 atoms): 29 to 65 s each on 16 vCPUs (AMD EPYC).", "rev-vdW-DF2 single point on a slab, with a search for lower electronic states, 4 runs (64 to 68 atoms): 16 to 310 s each on 16 vCPUs (AMD EPYC).", "r²SCAN+rVV10 single point on a slab, with a search for lower electronic states, 2 runs (64 to 68 atoms): 121 to 130 s each on 16 vCPUs (AMD EPYC).", "optB88-vdW single point on a slab, with a search for lower electronic states, 2 runs (64 to 68 atoms): 32 to 42 s each on 16 vCPUs (AMD EPYC).", "RPBE single point on a slab, with a search for lower electronic states, 2 runs (64 to 68 atoms): 24 to 29 s each on 16 vCPUs (AMD EPYC).", "rev-vdW-DF2 force constants of an adsorbate by finite differences in the DFT code (68 atoms): 252 s on 16 vCPUs (AMD EPYC)."]}